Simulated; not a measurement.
{"formula": "Cs3RbCl4", "space_group": "Cmmm", "property": "band gap", "method": {"name": "HSE06, without phonons or spin–orbit coupling, but for the values that name the coupling", "program": "dft"}, "notes": ["Coordinates of k are in the reciprocal axes of the conventional cell."], "structure": {"cell": {"a": 9.681, "b": 13.668, "c": 4.825}, "sites": [["Cs", "2a", 0, 0, 0], ["Cs", "4f", 0.25, 0.25, 0.5], ["Rb", "2b", 0.5, 0, 0], ["Cl", "4h", 0.2608, 0, 0.5], ["Cl", "4i", 0, 0.2558, 0]], "relaxed_in": "r²SCAN+rVV10", "starting_structure": "a calculated one from the Alexandria database"}, "values": {"band_gap_eV": 6.19, "gap_type": "indirect", "valence_top_at": "zone-boundary point k = (0, 1, 0.5)", "conduction_bottom_at": "Γ", "least_direct_gap_eV": 6.24, "least_direct_gap_at": "Γ", "band_gap_with_spin_orbit_eV": 6.13}, "ground_state": {"method": "r²SCAN+rVV10", "program": "dft", "energy_above_hull_meV_per_atom": 36, "band_gap_eV": 5.36, "magnetic_order": "none"}, "notes_on_the_results": {"notes": ["The gap with spin–orbit coupling is HSE06's, less the 0.06 eV that the coupling takes from the gap in r²SCAN on this structure."], "on_the_method": {"known_error": "In our tests on 19 halides to which it gave over 6 eV, HSE06 was 2 eV narrower than the measured gap on average."}}, "run_times": {"this_property": ["HSE06 single point with band energies (8 atoms, 16 k-points, bands at 1 k-point): 9 s on 16 vCPUs (AMD EPYC).", "r²SCAN single point, 2 runs (8 atoms): 8 s (32 k-points) and 11 s (120 k-points) on 4 vCPUs (Intel Xeon).", "r²SCAN single point with band energies, 2 runs (8 atoms, 32 k-points): 15 s (bands at 65 k-points) and 20 s (bands at 26 k-points) on 4 vCPUs (Intel Xeon).", "r²SCAN+SOC single point with band energies (8 atoms, 32 k-points, with a search for the band edges over many further k-points): 12 s on 16 vCPUs (AMD EPYC).", "Together these used 9.2 vCPU-minutes.", "Of these, the runs added for a study of the band edges with spin–orbit coupling (methods run: r²SCAN, r²SCAN+SOC) used 6.8 vCPU-minutes.", "A calculation may also rest on runs that weren't added for it."]}}